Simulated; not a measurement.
{"series": "Wet etching by HF, with 6 further water molecules: Si(OH)₃ bound to N", "what_changes": "the group that leaves", "about": "These values are gathered from the members' own records, and the series may have further members that aren't given here. A pair of members is compared in the methods that have both. The methods disagree on it if two put it in opposite orders, each by more than any stated margin, and it's otherwise too close to tell if one is within that margin. Signs are counted likewise. A percentage is null where the mean size is within the margin. Agreement between methods doesn't show that they're right.", "quantities": [{"quantity": "the free-energy barrier at 25 °C, in kJ/mol, as the largest rise from the separate reactants, their complex or an intermediate", "methods_and_checks": ["Each cluster is a free molecule, whose name gives the bond that breaks after a dash, or as atoms 1 and 2 of its SMILES, and one step's rate isn't a film's etch rate. The functionals' values are def2-TZVPD single points by PySCF 2.15.1, in SMD water unless another continuum is named, on B3LYP-D4's structures, which a learned potential proposed, and with B3LYP-D4's vibrations. Any CCSD(T) is Psi4 1.11's DLPNO, with MP2's correction to the basis limit and ωB97M-V's solvation. The separate reactants are the cluster alone, and the etchant with its waters, each at 1 mol/L but for water, which is pure. Every method's barrier is along the path whose top is the lowest found by ωB97M-V, though it may start from a minimum beside that path, and every method's highest free energy is on that same path, which needn't be the lowest by the other methods. These calculations missed their check against measurements. ωB97M-V's barriers are 13 kJ/mol (17%) off on average for molecules in water, and order 49 of 53 clearly different pairs rightly, but its differences are about as far off as the measured ones are large. Against films' etch rates it's 27 kJ/mol (30%) off for Si, Ge and their compounds, and 44 (54%) too low for metals' oxides. It orders only 24 of 35 clear pairs of films rightly, and wrongly makes nitride faster than silica in dilute HF, and Ge slower than Si in H₂O₂."], "members": [{"member": "Si(OH)₃–NH₂", "note": "Associative.", "ωB97M-V": 29.6, "PBE0-D3(BJ)": 36.1, "r²SCAN-D4": 31.2, "LC-ωPBE-D3(BJ)": 33.5, "ωB97M-V in C-PCM": 31.8}, {"member": "Si(OH)₃–NHSiH₃", "note": "Associative.", "ωB97M-V": 45.4, "PBE0-D3(BJ)": 52.8, "r²SCAN-D4": 41.2, "LC-ωPBE-D3(BJ)": 53.3, "ωB97M-V in C-PCM": 51.2}], "agreement": {"margin": 4.0, "all methods": {"on_each_member's_sign": {"agree": 2, "disagree": 0}, "on_each_pair's_order": {"agree": 1, "disagree": 0}}, "PBE0-D3(BJ) against ωB97M-V": {"on_each_member's_sign": {"agree": 2, "disagree": 0}, "on_each_pair's_order": {"agree": 1, "disagree": 0}, "mean_difference": 6.95, "mean_absolute_difference_as_percent_of_the_mean_size": 18.5, "mean_absolute_difference_in_changes_between_members_as_percent_of_their_mean_size": 5.7}, "r²SCAN-D4 against ωB97M-V": {"on_each_member's_sign": {"agree": 2, "disagree": 0}, "on_each_pair's_order": {"agree": 1, "disagree": 0}, "mean_difference": -1.3, "mean_absolute_difference_as_percent_of_the_mean_size": 7.7, "mean_absolute_difference_in_changes_between_members_as_percent_of_their_mean_size": 36.7}, "LC-ωPBE-D3(BJ) against ωB97M-V": {"on_each_member's_sign": {"agree": 2, "disagree": 0}, "on_each_pair's_order": {"agree": 1, "disagree": 0}, "mean_difference": 5.9, "mean_absolute_difference_as_percent_of_the_mean_size": 15.7, "mean_absolute_difference_in_changes_between_members_as_percent_of_their_mean_size": 25.3}, "ωB97M-V in C-PCM against ωB97M-V": {"on_each_member's_sign": {"agree": 2, "disagree": 0}, "on_each_pair's_order": {"agree": 1, "disagree": 0}, "mean_difference": 4.0, "mean_absolute_difference_as_percent_of_the_mean_size": 10.7, "mean_absolute_difference_in_changes_between_members_as_percent_of_their_mean_size": 22.8}}}, {"quantity": "the path's highest free energy above the separate reactants at 25 °C, in kJ/mol", "methods_and_checks": ["Each cluster is a free molecule, whose name gives the bond that breaks after a dash, or as atoms 1 and 2 of its SMILES, and one step's rate isn't a film's etch rate. The functionals' values are def2-TZVPD single points by PySCF 2.15.1, in SMD water unless another continuum is named, on B3LYP-D4's structures, which a learned potential proposed, and with B3LYP-D4's vibrations. Any CCSD(T) is Psi4 1.11's DLPNO, with MP2's correction to the basis limit and ωB97M-V's solvation. The separate reactants are the cluster alone, and the etchant with its waters, each at 1 mol/L but for water, which is pure. Every method's barrier is along the path whose top is the lowest found by ωB97M-V, though it may start from a minimum beside that path, and every method's highest free energy is on that same path, which needn't be the lowest by the other methods. These calculations missed their check against measurements. ωB97M-V's barriers are 13 kJ/mol (17%) off on average for molecules in water, and order 49 of 53 clearly different pairs rightly, but its differences are about as far off as the measured ones are large. Against films' etch rates it's 27 kJ/mol (30%) off for Si, Ge and their compounds, and 44 (54%) too low for metals' oxides. It orders only 24 of 35 clear pairs of films rightly, and wrongly makes nitride faster than silica in dilute HF, and Ge slower than Si in H₂O₂."], "members": [{"member": "Si(OH)₃–NH₂", "ωB97M-V": 17.9, "PBE0-D3(BJ)": 20.4, "r²SCAN-D4": 9.8, "LC-ωPBE-D3(BJ)": 24.0, "ωB97M-V in C-PCM": 23.2}, {"member": "Si(OH)₃–NHSiH₃", "ωB97M-V": 45.4, "PBE0-D3(BJ)": 52.8, "r²SCAN-D4": 41.2, "LC-ωPBE-D3(BJ)": 53.3, "ωB97M-V in C-PCM": 51.2}], "agreement": {"margin": 4.0, "all methods": {"on_each_member's_sign": {"agree": 2, "disagree": 0}, "on_each_pair's_order": {"agree": 1, "disagree": 0}}, "PBE0-D3(BJ) against ωB97M-V": {"on_each_member's_sign": {"agree": 2, "disagree": 0}, "on_each_pair's_order": {"agree": 1, "disagree": 0}, "mean_difference": 4.95, "mean_absolute_difference_as_percent_of_the_mean_size": 15.6, "mean_absolute_difference_in_changes_between_members_as_percent_of_their_mean_size": 17.8}, "r²SCAN-D4 against ωB97M-V": {"on_each_member's_sign": {"agree": 2, "disagree": 0}, "on_each_pair's_order": {"agree": 1, "disagree": 0}, "mean_difference": -6.15, "mean_absolute_difference_as_percent_of_the_mean_size": 19.4, "mean_absolute_difference_in_changes_between_members_as_percent_of_their_mean_size": 14.2}, "LC-ωPBE-D3(BJ) against ωB97M-V": {"on_each_member's_sign": {"agree": 2, "disagree": 0}, "on_each_pair's_order": {"agree": 1, "disagree": 0}, "mean_difference": 7.0, "mean_absolute_difference_as_percent_of_the_mean_size": 22.1, "mean_absolute_difference_in_changes_between_members_as_percent_of_their_mean_size": 6.5}, "ωB97M-V in C-PCM against ωB97M-V": {"on_each_member's_sign": {"agree": 2, "disagree": 0}, "on_each_pair's_order": {"agree": 1, "disagree": 0}, "mean_difference": 5.55, "mean_absolute_difference_as_percent_of_the_mean_size": 17.5, "mean_absolute_difference_in_changes_between_members_as_percent_of_their_mean_size": 1.8}}}, {"quantity": "the free energy of the whole reaction with the neutral reagent, between separate molecules with no explicit water at 25 °C, in kJ/mol", "methods_and_checks": ["Each cluster is a free molecule, whose name gives the bond that breaks after a dash, or as atoms 1 and 2 of its SMILES, and one step's rate isn't a film's etch rate. The functionals' values are def2-TZVPD single points by PySCF 2.15.1, in SMD water unless another continuum is named, on B3LYP-D4's structures, which a learned potential proposed, and with B3LYP-D4's vibrations. Any CCSD(T) is Psi4 1.11's DLPNO, with MP2's correction to the basis limit and ωB97M-V's solvation. The separate reactants are the cluster alone, and the etchant with its waters, each at 1 mol/L but for water, which is pure.", "Against eight measured equilibria, ωB97M-V's net reactions are 28 kJ/mol (109%) too favourable for the four in which HF replaces a borate's OH, and 6 (47%) off on average for the rest.", "Against the NBS tables (Wagman et al., J. Phys. Chem. Ref. Data 11, Suppl. 2, 1982), ωB97M-V in SMD hydrates a lone HF 14 kJ/mol (43%) too weakly, and a water 4 kJ/mol (16%) too strongly, which by itself makes the side with HF too high."], "members": [{"member": "Si(OH)₃–NH₂", "ωB97M-V": -78.5, "PBE0-D3(BJ)": -75.1, "r²SCAN-D4": -83.5, "LC-ωPBE-D3(BJ)": -74.2, "CCSD(T)": -80.0, "ωB97M-V in C-PCM": -81.8}, {"member": "Si(OH)₃–NHSiH₃", "ωB97M-V": -71.6, "PBE0-D3(BJ)": -68.0, "r²SCAN-D4": -76.7, "LC-ωPBE-D3(BJ)": -66.6, "CCSD(T)": -71.5, "ωB97M-V in C-PCM": -73.3}], "agreement": {"margin": 4.0, "all methods": {"on_each_member's_sign": {"agree": 2, "disagree": 0}, "on_each_pair's_order": {"agree": 1, "disagree": 0}}, "PBE0-D3(BJ) against ωB97M-V": {"on_each_member's_sign": {"agree": 2, "disagree": 0}, "on_each_pair's_order": {"agree": 1, "disagree": 0}, "mean_difference": 3.5, "mean_absolute_difference_as_percent_of_the_mean_size": 4.7, "mean_absolute_difference_in_changes_between_members_as_percent_of_their_mean_size": 2.9}, "r²SCAN-D4 against ωB97M-V": {"on_each_member's_sign": {"agree": 2, "disagree": 0}, "on_each_pair's_order": {"agree": 1, "disagree": 0}, "mean_difference": -5.05, "mean_absolute_difference_as_percent_of_the_mean_size": 6.7, "mean_absolute_difference_in_changes_between_members_as_percent_of_their_mean_size": 1.4}, "LC-ωPBE-D3(BJ) against ωB97M-V": {"on_each_member's_sign": {"agree": 2, "disagree": 0}, "on_each_pair's_order": {"agree": 1, "disagree": 0}, "mean_difference": 4.65, "mean_absolute_difference_as_percent_of_the_mean_size": 6.2, "mean_absolute_difference_in_changes_between_members_as_percent_of_their_mean_size": 10.1}, "CCSD(T) against ωB97M-V": {"on_each_member's_sign": {"agree": 2, "disagree": 0}, "on_each_pair's_order": {"agree": 1, "disagree": 0}, "mean_difference": -0.7, "mean_absolute_difference_as_percent_of_the_mean_size": 1.1, "mean_absolute_difference_in_changes_between_members_as_percent_of_their_mean_size": 23.2}, "ωB97M-V in C-PCM against ωB97M-V": {"on_each_member's_sign": {"agree": 2, "disagree": 0}, "on_each_pair's_order": {"agree": 1, "disagree": 0}, "mean_difference": -2.5, "mean_absolute_difference_as_percent_of_the_mean_size": 3.3, "mean_absolute_difference_in_changes_between_members_as_percent_of_their_mean_size": 23.2}}}]}